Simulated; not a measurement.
{"material": "amorphous Si₅₃Ba₃₆Al₁₁ oxide", "family": "silicate glasses and oxynitrides", "design": {"base": "Si", "second": "Al", "second_percent": 11, "third": "Ba", "third_percent": 36, "fourth": null, "fourth_percent": 0, "nitrogen": 0}, "nominal_atomic_percent": {"Al": 4.26, "Ba": 13.93, "O": 61.32, "Si": 20.5}, "method": "One cell of this glass, which learned potentials quenched from the melt and DFT then relaxed. One cell's values scatter about the glass's. Springs kept the hot anions from pairing. So fast a quench leaves more disorder than a real glass has, and the composition may really crystallise or unmix. VASP then calculated the cells in r²SCAN+rVV10 at one k-point, without spin. A cell counts as relaxed if no force is over 0.15 eV/Å. A learned potential proposes how the ions follow a strain or a field, and directions in which it slides are pinned. That can leave one cell's modulus a fifth too high. The moduli are Voigt's averages, an upper bound. Neighbours are counted within 1.32 times the cation's usual distance to its three nearest anions, and their means are over the cations. The mean bond length averages each kind of bond's median. The formation energy is from the elements' crystals and molecules, whose runs had their own cutoff and k-meshes, with no correction. The electrons' responses are plain r²SCAN's. The spectrum is of independent electrons on a finer mesh, with the empty bands raised by HSE06's shift. Tauc's line is fitted where α is 30,000 to 200,000 per cm, and no gap is given where it ends well below the cells' lowest transitions. The index is at 633 nm, from ε∞ in a finite field, with that spectrum's dispersion.", "check_against_measurements": {"summary": "Against measurements on dense films and bulk glasses of oxides and oxynitrides, this method's mean error, and its root-mean-square error in a change, were: density 1% low and 5% (45 cases); Young's modulus 18% low and 21% (29 cases); index 1% high and 3% (34 cases); dielectric constant κ 3% low and 37% (76 cases); Tauc gap 13% low and 23% (31 cases, and 1 with no value). Over amorphous materials of all sorts, they were 1% high and 2% for 50 bond lengths, and 1% high and 13% for 53 coordination numbers. No formation energy or thermal conductivity was compared.", "properties": {"density": {"bar": "met", "least_change_taken_as_resolved": "12%"}, "Young's modulus": {"bar": "missed, with an error in a change of 21% (23% among films), against a bar of 11% and 64% for predicting no change", "least_change_taken_as_resolved": "26%"}, "refractive index": {"bar": "missed, with an error in a change of 4.1% among films, against a bar of 3.5% and 19% for predicting no change", "least_change_taken_as_resolved": "7%"}, "dielectric constant κ": {"bar": "missed, with an error in a change of 37% (45% among films), against a bar of 15% and 90% for predicting no change", "least_change_taken_as_resolved": "57%"}, "Tauc gap": {"bar": "missed, with an error in a change of 23%, against a bar of 9% and 39% for predicting no change", "least_change_taken_as_resolved": "26%"}, "mean bond length": {"bar": "missed, with an error in a change of 2.7% among films, against a bar of 2% and 22% for predicting no change", "least_change_taken_as_resolved": "4%"}, "mean coordination number": {"bar": "missed, with an error in a change of 13% (15% among films), against a bar of 10% and 69% for predicting no change", "least_change_taken_as_resolved": "17%"}}}, "atoms_in_the_cell": {"Al": 4, "Ba": 14, "O": 62, "Si": 21}, "density_g_per_cm3": 3.775, "youngs_modulus_gpa": 58.774, "mean_coordination": 5.205, "mean_bond_length_angstrom": 2.241, "formation_energy_ev_per_atom": -3.186, "static_dielectric_constant": 8.278, "refractive_index": 1.633, "tauc_gap_ev": 6.009, "bulk_modulus_gpa": 45.627, "shear_modulus_gpa": 22.864, "electronic_dielectric_constant": 2.624, "hse06_gap_between_levels_at_gamma_ev": 5.332, "failures": [], "structure_from_the_learned_potential": {"cubic_cell_side_angstrom": 11.715, "positions_angstrom": {"Al": [[2.538, 2.386, 10.944], [3.497, 10.86, 6.534], [5.263, 2.829, 9.756], [10.72, 9.211, 10.012]], "Ba": [[5.66, 5.998, 0.342], [6.114, 11.359, 8.951], [2.599, 9.346, 10.71], [2.637, 3.672, 6.797], [5.334, 0.987, 1.237], [1.723, 10.571, 3.312], [6.752, 3.456, 4.861], [2.635, 3.913, 2.714], [7.511, 8.052, 6.573], [0.389, 5.78, 9.492], [10.16, 6.075, 1.49], [10.158, 4.481, 5.725], [9.828, 0.246, 6.297], [9.567, 10.613, 1.638]], "O": [[1.328, 3.079, 9.827], [10.043, 7.054, 7.398], [1.511, 6.648, 3.0], [7.615, 10.805, 5.381], [3.603, 6.177, 1.684], [5.814, 4.556, 9.789], [6.808, 2.785, 2.388], [0.319, 8.162, 10.344], [11.292, 0.199, 3.143], [4.121, 2.985, 4.772], [11.158, 1.572, 0.059], [1.119, 4.737, 4.812], [11.224, 6.812, 4.601], [7.661, 5.853, 4.836], [8.489, 3.144, 0.393], [3.407, 8.074, 7.661], [5.33, 8.747, 1.614], [2.254, 8.661, 1.425], [9.087, 4.154, 2.847], [2.372, 9.675, 5.911], [10.496, 2.121, 4.758], [3.34, 11.109, 8.269], [5.425, 6.426, 7.945], [9.209, 1.572, 2.429], [3.16, 0.579, 5.595], [4.158, 2.934, 11.192], [10.55, 9.09, 5.733], [5.354, 10.239, 3.809], [11.431, 4.333, 0.195], [8.907, 0.849, 10.726], [7.117, 10.657, 1.191], [5.098, 10.474, 11.242], [9.288, 8.379, 10.657], [0.76, 8.142, 7.4], [7.481, 6.623, 9.644], [7.486, 4.772, 7.73], [10.98, 1.304, 9.15], [3.948, 1.965, 8.756], [8.915, 7.934, 3.957], [2.454, 0.655, 10.427], [8.563, 3.129, 9.477], [1.533, 1.315, 7.95], [5.639, 0.866, 4.701], [3.457, 1.106, 3.034], [6.542, 1.879, 10.719], [1.725, 2.623, 0.735], [4.068, 7.251, 10.121], [10.485, 9.601, 8.277], [11.687, 3.479, 7.662], [7.415, 9.182, 8.867], [10.842, 10.83, 10.798], [11.134, 9.012, 3.075], [3.7, 8.16, 3.5], [2.102, 7.056, 5.519], [8.547, 2.554, 6.798], [6.813, 8.418, 11.357], [6.319, 2.439, 8.217], [11.57, 2.791, 2.381], [2.831, 5.618, 8.351], [5.225, 10.54, 6.396], [6.309, 7.843, 3.976], [7.646, 6.512, 2.082]], "Si": [[10.535, 0.678, 10.586], [10.861, 8.408, 7.248], [6.116, 9.653, 0.466], [2.819, 0.806, 8.856], [1.08, 6.296, 4.521], [5.19, 8.737, 3.226], [6.543, 5.584, 8.799], [2.799, 7.43, 2.268], [0.444, 2.351, 8.674], [8.104, 2.288, 10.792], [2.173, 8.235, 6.622], [10.684, 1.684, 3.238], [7.793, 8.208, 10.071], [7.632, 6.889, 3.617], [8.369, 2.974, 2.051], [3.898, 6.784, 8.613], [0.119, 2.895, 0.756], [7.753, 3.144, 8.044], [4.05, 1.388, 4.497], [6.074, 11.03, 5.077], [10.478, 8.271, 4.297]]}}, "structure_relaxed_by_dft": {"cubic_cell_side_angstrom": 11.669, "positions_angstrom": {"Al": [[2.526, 2.383, 10.905], [3.488, 10.799, 6.506], [5.238, 2.821, 9.723], [10.694, 9.171, 9.99]], "Ba": [[5.636, 5.988, 0.314], [6.089, 11.32, 8.917], [2.606, 9.308, 10.637], [2.609, 3.673, 6.773], [5.333, 0.995, 1.257], [1.733, 10.537, 3.272], [6.715, 3.445, 4.886], [2.644, 3.887, 2.704], [7.475, 8.044, 6.522], [0.351, 5.732, 9.464], [10.145, 6.079, 1.506], [10.102, 4.466, 5.69], [9.83, 0.24, 6.305], [9.531, 10.559, 1.662]], "O": [[1.313, 3.062, 9.784], [9.968, 7.035, 7.396], [1.492, 6.613, 2.98], [7.605, 10.742, 5.327], [3.573, 6.142, 1.648], [5.789, 4.539, 9.728], [6.77, 2.812, 2.405], [0.341, 8.12, 10.295], [11.256, 0.199, 3.125], [4.113, 2.992, 4.771], [11.103, 1.56, 0.082], [1.099, 4.689, 4.783], [11.188, 6.793, 4.613], [7.632, 5.839, 4.818], [8.458, 3.141, 0.41], [3.392, 8.051, 7.634], [5.286, 8.707, 1.581], [2.234, 8.639, 1.401], [9.075, 4.159, 2.864], [2.354, 9.629, 5.869], [10.475, 2.11, 4.765], [3.319, 11.05, 8.238], [5.403, 6.387, 7.869], [9.161, 1.574, 2.444], [3.16, 0.583, 5.597], [4.142, 2.934, 11.158], [10.477, 9.063, 5.722], [5.31, 10.21, 3.773], [11.366, 4.325, 0.188], [8.859, 0.828, 10.698], [7.082, 10.619, 1.194], [5.066, 10.45, 11.185], [9.268, 8.329, 10.623], [0.743, 8.095, 7.353], [7.461, 6.602, 9.574], [7.47, 4.734, 7.675], [10.923, 1.286, 9.122], [3.925, 1.958, 8.726], [8.894, 7.903, 3.911], [2.425, 0.652, 10.389], [8.531, 3.121, 9.457], [1.508, 1.299, 7.905], [5.628, 0.87, 4.68], [3.435, 1.117, 3.028], [6.506, 1.875, 10.691], [1.713, 2.623, 0.735], [4.127, 7.247, 10.075], [10.458, 9.586, 8.263], [11.615, 3.474, 7.632], [7.417, 9.169, 8.814], [10.811, 10.775, 10.789], [11.129, 8.98, 3.074], [3.674, 8.111, 3.48], [2.115, 6.988, 5.507], [8.528, 2.498, 6.783], [6.788, 8.392, 11.294], [6.295, 2.41, 8.191], [11.522, 2.798, 2.386], [2.813, 5.601, 8.353], [5.215, 10.483, 6.364], [6.288, 7.823, 3.938], [7.623, 6.487, 2.045]], "Si": [[10.489, 0.663, 10.564], [10.802, 8.381, 7.233], [6.085, 9.62, 0.45], [2.796, 0.796, 8.817], [1.077, 6.252, 4.503], [5.156, 8.703, 3.194], [6.525, 5.56, 8.733], [2.773, 7.397, 2.239], [0.422, 2.338, 8.633], [8.069, 2.275, 10.77], [2.162, 8.191, 6.589], [10.645, 1.683, 3.241], [7.777, 8.181, 10.016], [7.604, 6.859, 3.584], [8.336, 2.986, 2.07], [3.897, 6.761, 8.578], [0.108, 2.892, 0.763], [7.735, 3.11, 8.016], [4.037, 1.392, 4.491], [6.06, 10.982, 5.041], [10.446, 8.244, 4.286]]}}, "run_times": ["melt and quench on the learned potential PET-MAD-S 1.6 (with VASP's single points, to correct its pressure), 6 runs (98 to 103 atoms): 4,966 to 8,586 s each on 4 vCPUs (AMD EPYC, Intel Xeon).", "r²SCAN+rVV10 relaxation in VASP, 6 runs (98 to 103 atoms): 242 to 1,346 s each on 16 vCPUs (AMD EPYC, Intel Xeon).", "r²SCAN response to a field in VASP, 4 runs (98 to 101 atoms): 703 to 1,989 s each on 16 vCPUs (AMD EPYC, Intel Xeon).", "r²SCAN+rVV10 force constants in VASP, 4 runs (98 to 101 atoms): 478 to 738 s each on 16 vCPUs (AMD EPYC, Intel Xeon).", "r²SCAN+rVV10 elastic constants in VASP, 6 runs (98 to 103 atoms): 1,069 to 1,656 s each on 16 vCPUs (AMD EPYC, Intel Xeon).", "HSE06 levels in VASP, 4 runs (98 to 101 atoms): 157 to 267 s each on 16 vCPUs (AMD EPYC, Intel Xeon).", "r²SCAN optical spectrum in VASP, 4 runs (98 to 101 atoms): 725 to 1,284 s each on 16 vCPUs (AMD EPYC)."]}